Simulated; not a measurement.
{"formula": "NaMnPO4", "space_group": "Pnma", "property": "relaxed structure and formation energy", "method": {"name": "r²SCAN+U (U = 1.7 eV on Mn)", "program": "dft", "known_error": "On oxides and halides with a U in our tests, it missed measured formation enthalpies by 0.03 eV per atom and volumes by 1% on average. Its competing phases and elements may have used any of our builds. Put on one zero, their energies agreed within 0.13 meV per atom in nine of ten, but about one magnetic run in fifty ended in another state."}, "notes": ["A learned potential took the relaxation's first steps, and DFT finished it. No distortion of lower symmetry was looked for, except any that an order of spins or orbitals brings, so the crystal may be unstable against one.", "The hull is built from a list of measured and predicted phases of these elements, in the same method. Most of those were relaxed by a learned potential and then loosely by DFT, which in a few left the potential's cell as it was.", "The energies of the metals with a U, and of O₂, F₂ and Cl₂, each have a shift that is fitted to measured formation enthalpies.", "A label such as O1 counts that element's sites, in the structure's order.", "The formation energy is relative to bcc Na, Mn's fitted energy, black P (measured enthalpies usually start from red P or else from white P, which lies higher) and O₂'s fitted energy.", "A real form can lie above another if it is made at high pressure or temperature. DFT can also misrank two forms, as r²SCAN puts rutile above anatase, and hcp Co above bcc.", "In our tests on oxides of divalent Mn or Ni, the gap in r²SCAN with a U was mostly too narrow, by up to 1.8 eV.", "r²SCAN+U can choose the wrong magnetic order, or give one to a crystal that really has none."], "structure": {"cell": {"a": 9.11, "b": 6.889, "c": 5.097}, "sites": [["Na", "4c", 0.1484, 0.25, 0.4748], ["Mn", "4a", 0, 0, 0], ["P", "4c", 0.3235, 0.25, 0.973], ["O", "4c", 0.1522, 0.25, 0.9582], ["O", "4c", 0.3789, 0.25, 0.2605], ["O", "8d", 0.1214, 0.5679, 0.3317]], "relaxed_in": "r²SCAN+U (U = 1.7 eV on Mn)", "before_relaxation": {"source": "a measured one from the Crystallography Open Database", "space_group": "Pnma", "cell": {"a": 9.088, "b": 6.904, "c": 5.113}, "sites": [["Na", "4c", 0.1485, 0.25, 0.4743], ["Mn", "4a", 0, 0, 0], ["P", "4c", 0.3228, 0.25, 0.9702], ["O", "4c", 0.1509, 0.25, 0.9586], ["O", "4c", 0.3787, 0.25, 0.2564], ["O", "8d", 0.1224, 0.5687, 0.3303]]}}, "values": {"formation_energy_eV_per_atom": -2.476, "energy_above_hull_meV_per_atom": 9, "band_gap_eV": 3.94, "gap_is_direct": false, "least_direct_gap_eV": 4.04, "density_g_per_cm3": 3.59, "volume_Å3_per_atom": 11.42, "magnetic_order": "antiferromagnetic", "kind_of_order_is_decided_in_this_method": true, "net_moment_μB_per_formula_unit": 0.0, "dimensions_of_bonding": 3, "is_polar": false, "nearest_neighbours_Å": {"P–O": 1.53, "Mn–O": 2.07, "Na–O": 2.32}, "neighbours": {"Na": "10 O at 2.32 to 3.05 Å", "Mn": "6 O (2 at 2.07, 2 at 2.22 and 2 at 2.38 Å) [MnO₆ octahedron, uneven bonds, angles 77 to 103°]", "P": "4 O (2 at 1.53, 1 at 1.55 and 1 at 1.56 Å)", "O1": "1 P at 1.56 Å, 2 Mn at 2.22 Å and 2 Na at 2.46 and 2.63 Å", "O2": "1 P at 1.55 Å, 2 Na at 2.37 and 2.73 Å and 2 Mn at 2.38 Å", "O3": "1 P at 1.53 Å, 1 Mn at 2.07 Å and 3 Na (1 at 2.32, 1 at 2.93 and 1 at 3.05 Å)"}, "shortest_distances_of_other_pairs_Å": {"Na–P": 2.97, "Na–Mn": 3.26, "Mn–Mn": 3.44}, "lowest_mixture_of_other_formulas": [{"formula": "Na4Mn3(PO4)2(P2O7)", "space_group": "Pna2_1", "share_of_atoms": 0.929, "formation_energy_eV_per_atom": -2.484}, {"formula": "MnO", "space_group": "Fm-3m", "share_of_atoms": 0.071, "formation_energy_eV_per_atom": -1.97, "structure_is_from": "the Materials Project"}], "energy_above_that_mixture_meV_per_atom": -29}, "measured": ["Measured at an unlisted temperature: a = 9.088 Å, b = 6.904 Å and c = 5.113 Å (Moring and Kostiner, Journal of Solid State Chemistry 61, 379, 1986; COD 1530437). The relaxed volume is 0.3% smaller. In the measured cell, the relaxed fractional coordinates put every atom within 0.03 Å of its measured place.", "Measured: band gap 5.18 eV (powder, UV-vis absorption).", "Measured: density 3.41 g/cm³ (natrophilite, natural mineral).", "Measured: density 3.41 g/cm³ (natrophilite, single crystal).", "Measured: volume 11.46 Å³/atom (diffraction)."], "notes_on_the_results": {"notes": ["Through its 10 O, Na shares faces with 2 Mn and 2 P, edges with 4 Na, 4 Mn and 1 P, and corners with 8 Na and 2 P. Through its 6 O, Mn shares faces with 2 Na, edges with 4 Na and 2 Mn, and corners with 6 P. Through its 4 O, P shares faces with 2 Na, an edge with 1 Na, and corners with 2 Na and 6 Mn.", "The crystal lies 9 meV per atom above another structure of this formula, one from the Materials Project in space group Pnma too but with its atoms arranged differently. That structure has a formation energy of −2.485 eV per atom and 11.9 Å³ per atom, and is listed with 28 atoms in its primitive cell. On its own mesh of k-points, that structure's gap is 3.8 eV in r²SCAN+U (a full calculation may find another magnetic order, and a gap that differs by about 1 eV).", "Occupations of the d shells' natural orbitals, out of 1 for each spin, with U = 1.7 eV on Mn: Mn, majority 1.00 × 3, 0.99, 0.98 and minority 0.09, 0.06, 0.03, 0.02, 0.01.", "The band gap is indirect, from the zone-boundary point k = (0, 0.5, 0) to Γ. The least direct gap lies at Γ. Here k is in the reciprocal axes of the conventional cell."]}, "run_times": {"relaxation_and_ground_state": ["The learned potential PET-OMat, first guess at the structure, which DFT may not use (28 atoms): 9 s on 4 vCPUs (Intel Xeon).", "r²SCAN+U single point, 3 runs (28 atoms, spin-polarised): from 21 s (36 k-points, light settings) to 27 s (36 k-points) on 4 vCPUs (AMD EPYC), summing to 70 s.", "r²SCAN+U single point, 17 runs (spin-polarised): from 8 s (28 atoms, 36 k-points, light settings) to 31 s (28 atoms, 120 k-points) on 16 vCPUs (AMD EPYC), summing to 5.0 min.", "r²SCAN+U relaxation (28 atoms, 36 k-points, spin-polarised, 6 steps): 25 s on 16 vCPUs (AMD EPYC).", "r²SCAN+U single point with band energies, 2 runs (28 atoms, 120 k-points, spin-polarised): 30 s (bands at 25 k-points) and 51 s (bands at 75 k-points) on 16 vCPUs (AMD EPYC).", "Together these used 1.9 vCPU-hours."]}}